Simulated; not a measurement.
{"material": "Cu(111) on OsB₂(210) (ruthenium diboride structure)", "family": "metal films on borides", "design": {"metal": "Cu(111)", "substrate": "OsB2(210)"}, "interface": "Cu(111) on OsB₂(210) (ruthenium diboride structure)", "metal_structure": "fcc", "model": "A clean film on a clean face, at 0 K. It is strained to a common cell with at least six of its atoms to a layer, and never to a smaller one or a multiple of that, even where the two lattices match, so it usually meets the face at many different sites. The work of adhesion is the work to part them, or twice the metal's surface energy if that is less. The contact angle follows from it by the Young–Dupré equation.", "method": "r²SCAN+rVV10 with PAW at 450 eV, in the DFT code. The learned potential PET-MAD searched for the face's reconstruction and the film's placing, and DFT relaxed the lowest that it found, with the ceramic's lower half held and the film's outer layers rigid. There is no dipole correction. Each material's crystal and surface energy, and an insulator's band edges, were calculated once beforehand, and aren't among this design's timed runs.", "check_against_measurements": {"summary": "The work of adhesion was compared with published wetting, mostly read at second hand (Samsonov 1973, Passerone 2006 and 2007, and others). Nearly all is of liquid drops, whose works were divided by 0.78, the median ratio of the liquids' measured tensions to the calculated surface energies. On 18 pairs, changes were 1.21 J/m² off, against 1.36 for predicting none. All 18 were calculated to wet fully, though 13 were measured at over 90°, perhaps on oxidised faces. Each value is then twice the metal's surface energy, whatever the substrate. With one disputed pair, Cu on TiB₂, the method is no better than predicting no change. The height is unchecked. Those pairs are all on TiB₂, ZrB₂ and HfB₂, so the other borides are unchecked, as are films of Sb, Bi and compounds.", "properties": {"work of adhesion": {"bar": "missed, with an error in a change of 1.21 J/m² where at most 0.45 was allowed, and 55% of signs right where 80% were needed", "least_change_taken_as_resolved": "1.3 J/m²"}}}, "known_limit": "The work to part is the strained film's, while the metal's surface energy is the unstrained one. The contact angle, the cap on the work of adhesion and any interface energy therefore mix the two, and may be biased where the strain changes the film's area by over 5%, as it does in this cell. The size of that bias wasn't calculated.", "warnings": ["To fit the cell, the film is strained by over 7% in one direction, far more than a thick film would hold. The work to part is that strained film's, while the metal's surface energy, which sets the contact angle and caps the work of adhesion, is the unstrained one."], "work_of_adhesion_J_per_m2": 3.02, "work_to_part_J_per_m2": 3.02, "work_to_part_before_sides_relax_J_per_m2": 3.79, "work_to_part_by_PET_MAD_J_per_m2": 2.39, "given_back_as_sides_relax_J_per_m2": {"film": 0.53, "ceramic": 0.23}, "contact_angle_degrees": 51, "metal_surface_energy_J_per_m2": 1.85, "ceramic_surface_energy_mean_of_both_faces_J_per_m2": 2.79, "first_layer_above_highest_ceramic_atom_angstrom": 1.22, "first_layer_to_nearest_ceramic_atom": {"Cu–B": {"least_angstrom": 1.96, "mean_angstrom": 2.23, "film_atoms": 20, "film_atoms_near_the_least": 13, "near_means_within_angstrom": 0.35}, "Cu–Os": {"least_angstrom": 2.46, "mean_angstrom": 2.7, "film_atoms": 20, "film_atoms_near_the_least": 17, "near_means_within_angstrom": 0.35}}, "in_the_top_angstrom_of_a_cell_of_the_bare_face": "3 B and 2 Os", "area_angstrom2": 119.4, "film_principal_strains": [0.0777, 0.0092], "angle_as_laid_between_film_shortest_in_plane_bond_and_face_shortest_repeat_degrees": 10.5, "k_mesh": [3, 2, 1], "crystals": ["OsB₂ is indexed in Pmmn, with a = 2.871 Å, b = 4.674 Å, c = 4.071 Å, as DFT relaxed it. It started from the Crystallography Open Database's entry 1510804, which PET-MAD relaxed first."], "structure_relaxed_by_PET_MAD": {"cell_angstrom": [[-9.779, 4.071, 0.0], [0.0, -12.214, 0.0], [0.0, 0.0, 26.372]], "elements": ["B", "B", "B", "Os", "Os", "Os", "B", "B", "B", "B", "B", "B", "Os", "Os", "Os", "B", "B", "B", "B", "B", "B", "Os", "Os", "Os", "B", "B", "B", "B", "B", "B", "Os", "Os", "Os", "B", "B", "B", "B", "B", "B", "Os", "Os", "Os", "B", "B", "B", "B", "B", "B", "Os", "Os", "Os", "B", "B", "B", "B", "B", "B", "Os", "Os", "Os", "B", "B", "B", "B", "B", "B", "Os", "Os", "Os", "B", "B", "B", "B", "B", "B", "Os", "Os", "Os", "B", "B", "B", "B", "B", "B", "Os", "Os", "Os", "B", "B", "B", "B", "B", "B", "Os", "Os", "Os", "B", "B", "B", "B", "B", "B", "Os", "Os", "Os", "B", "B", "B", "Cu", "Cu", "Cu", "Cu", "Cu", "Cu", "Cu", "Cu", "Cu", "Cu", "Cu", "Cu", "Cu", "Cu", "Cu", "Cu", "Cu", "Cu", "Cu", "Cu", "Cu", "Cu", "Cu", "Cu", "Cu", "Cu", "Cu", "Cu", "Cu", "Cu", "Cu", "Cu", "Cu", "Cu", "Cu", "Cu", "Cu", "Cu", "Cu", "Cu", "Cu", "Cu", "Cu", "Cu", "Cu", "Cu", "Cu", "Cu", "Cu", "Cu", "Cu", "Cu", "Cu", "Cu", "Cu", "Cu", "Cu", "Cu", "Cu", "Cu", "Cu", "Cu", "Cu", "Cu", "Cu", "Cu", "Cu", "Cu", "Cu", "Cu", "Cu", "Cu", "Cu", "Cu", "Cu", "Cu", "Cu", "Cu", "Cu", "Cu"], "positions_angstrom": [[-8.04, -6.596, 5.5], [-8.04, -2.525, 5.5], [-8.04, 1.546, 5.5], [-8.819, -4.596, 5.911], [-8.819, -0.524, 5.911], [-8.819, 3.547, 5.911], [-9.694, -2.508, 5.973], [-9.694, 1.563, 5.973], [-9.694, -6.579, 5.973], [-5.363, -5.528, 6.166], [-5.363, -1.457, 6.166], [-5.363, -9.6, 6.166], [-6.279, -7.491, 6.41], [-6.279, -3.419, 6.41], [-6.279, 0.652, 6.41], [-7.074, -5.504, 6.522], [-7.074, -1.433, 6.522], [-7.074, 2.638, 6.522], [-2.782, -6.61, 6.831], [-2.782, -2.539, 6.831], [-2.782, -10.682, 6.831], [-3.68, -4.656, 7.118], [-3.68, -0.584, 7.118], [-3.68, -8.727, 7.118], [-4.489, -6.652, 7.223], [-4.489, -2.581, 7.223], [-4.489, 1.491, 7.223], [-0.12, -5.504, 7.437], [-0.12, -1.433, 7.437], [-0.12, -9.575, 7.437], [-1.039, -7.497, 7.566], [-1.039, -3.426, 7.566], [-1.039, -11.568, 7.566], [-1.864, -5.505, 7.938], [-1.864, -1.434, 7.938], [-1.864, -9.576, 7.938], [-7.213, -6.662, 8.157], [-7.213, -2.591, 8.157], [-7.213, 1.48, 8.157], [-8.068, -4.686, 8.539], [-8.068, -0.614, 8.539], [-8.068, -8.757, 8.539], [-8.97, -6.654, 8.666], [-8.97, -2.583, 8.666], [-8.97, 1.489, 8.666], [-4.57, -5.542, 8.838], [-4.57, -1.471, 8.838], [-4.57, -9.614, 8.838], [-5.438, -7.51, 9.104], [-5.438, -3.438, 9.104], [-5.438, 0.633, 9.104], [-6.306, -5.542, 9.371], [-6.306, -1.471, 9.371], [-6.306, 2.6, 9.371], [-1.915, -6.672, 9.524], [-1.915, -2.6, 9.524], [-1.915, -10.743, 9.524], [-2.784, -4.715, 9.826], [-2.789, -0.638, 9.799], [-2.773, -8.779, 9.814], [-3.662, -6.683, 10.101], [-3.658, -2.61, 10.089], [-3.657, 1.468, 10.069], [-9.005, -5.549, 10.234], [-9.004, -1.481, 10.251], [-9.001, 2.588, 10.237], [-0.134, -7.522, 10.423], [-0.146, -3.452, 10.39], [-0.136, -11.592, 10.39], [-0.988, -5.553, 10.734], [-0.988, -1.473, 10.691], [-0.986, -9.616, 10.734], [-6.299, -6.672, 10.96], [-6.326, -2.61, 10.96], [-6.327, 1.458, 10.952], [-7.17, -4.701, 11.244], [-7.188, -0.648, 11.262], [-7.148, -8.779, 11.229], [-8.069, -6.693, 11.4], [-8.099, -2.612, 11.466], [-8.078, 1.475, 11.435], [-3.702, -5.584, 11.681], [-3.68, -1.51, 11.664], [-3.69, -9.642, 11.645], [-4.55, -7.577, 11.928], [-4.54, -3.485, 11.896], [-4.556, 0.589, 11.871], [-5.453, -5.594, 12.256], [-5.424, -1.502, 12.143], [-5.435, -9.647, 12.147], [-1.076, -6.691, 12.296], [-1.128, -2.618, 12.241], [-1.057, -10.749, 12.264], [-1.907, -4.685, 12.5], [-1.891, -0.582, 12.438], [-1.906, -8.784, 12.536], [-2.811, -6.665, 12.905], [-2.833, -2.57, 12.986], [-2.808, -10.762, 12.783], [-8.167, -5.575, 12.885], [-8.166, -1.541, 13.046], [-8.097, 2.579, 13.071], [-9.044, -7.603, 12.991], [-9.091, -3.531, 13.11], [-9.126, 0.622, 13.026], [-0.115, -5.539, 13.35], [-0.106, -1.461, 13.127], [-0.106, -9.702, 13.442], [-7.576, -8.386, 14.911], [-10.467, -7.396, 15.009], [-9.673, -9.968, 15.093], [-8.999, -12.9, 15.121], [-7.378, -14.844, 14.87], [-8.244, -5.829, 14.92], [-12.619, -6.091, 14.795], [-12.264, -9.312, 14.856], [-11.541, -11.686, 14.833], [-11.237, -14.301, 14.816], [-10.682, -4.594, 15.01], [-15.086, -5.34, 14.414], [-14.261, -7.822, 14.641], [-14.385, -10.732, 14.508], [-13.6, -13.234, 14.484], [-13.206, -3.64, 14.632], [-7.302, -10.838, 14.776], [-6.437, -12.883, 13.785], [-16.12, -12.674, 13.823], [-15.508, -2.757, 14.401], [-7.271, -6.913, 16.847], [-9.823, -5.915, 16.882], [-9.276, -8.493, 16.897], [-8.742, -11.245, 16.897], [-8.24, -13.944, 16.99], [-7.841, -16.488, 16.766], [-12.299, -4.801, 16.838], [-11.916, -7.55, 16.83], [-11.278, -10.208, 16.891], [-10.777, -12.846, 16.861], [-10.274, -15.391, 16.857], [-14.728, -3.874, 16.644], [-14.239, -6.485, 16.73], [-13.783, -9.209, 16.757], [-13.246, -11.804, 16.699], [-12.814, -14.419, 16.739], [-6.795, -9.61, 16.838], [-16.133, -8.258, 16.537], [-15.632, -10.842, 16.761], [-15.221, -13.394, 16.476], [-6.927, -5.478, 18.816], [-9.372, -4.46, 18.816], [-8.883, -7.106, 18.816], [-8.394, -9.752, 18.816], [-7.905, -12.399, 18.816], [-7.416, -15.045, 18.816], [-11.817, -3.442, 18.816], [-11.328, -6.088, 18.816], [-10.839, -8.735, 18.816], [-10.35, -11.381, 18.816], [-9.861, -14.027, 18.816], [-14.261, -2.424, 18.816], [-13.772, -5.07, 18.816], [-13.284, -7.717, 18.816], [-12.794, -10.363, 18.816], [-12.306, -13.01, 18.816], [-16.217, -4.052, 18.816], [-15.728, -6.699, 18.816], [-15.239, -9.345, 18.816], [-14.75, -11.992, 18.816], [-7.905, -8.327, 20.872], [-10.35, -7.31, 20.872], [-9.861, -9.956, 20.872], [-9.372, -12.602, 20.872], [-8.883, -15.249, 20.872], [-8.394, -5.681, 20.872], [-12.794, -6.292, 20.872], [-12.306, -8.938, 20.872], [-11.817, -11.584, 20.872], [-11.328, -14.231, 20.872], [-10.839, -4.663, 20.872], [-15.239, -5.274, 20.872], [-14.75, -7.92, 20.872], [-14.261, -10.567, 20.872], [-13.772, -13.213, 20.872], [-13.284, -3.645, 20.872], [-7.416, -10.974, 20.872], [-6.927, -13.62, 20.872], [-16.217, -12.195, 20.872], [-15.728, -2.628, 20.872]]}, "structure_relaxed_by_DFT": {"cell_angstrom": [[-9.779, 4.071, 0.0], [0.0, -12.214, 0.0], [0.0, 0.0, 26.372]], "elements": ["B", "B", "B", "Os", "Os", "Os", "B", "B", "B", "B", "B", "B", "Os", "Os", "Os", "B", "B", "B", "B", "B", "B", "Os", "Os", "Os", "B", "B", "B", "B", "B", "B", "Os", "Os", "Os", "B", "B", "B", "B", "B", "B", "Os", "Os", "Os", "B", "B", "B", "B", "B", "B", "Os", "Os", "Os", "B", "B", "B", "B", "B", "B", "Os", "Os", "Os", "B", "B", "B", "B", "B", "B", "Os", "Os", "Os", "B", "B", "B", "B", "B", "B", "Os", "Os", "Os", "B", "B", "B", "B", "B", "B", "Os", "Os", "Os", "B", "B", "B", "B", "B", "B", "Os", "Os", "Os", "B", "B", "B", "B", "B", "B", "Os", "Os", "Os", "B", "B", "B", "Cu", "Cu", "Cu", "Cu", "Cu", "Cu", "Cu", "Cu", "Cu", "Cu", "Cu", "Cu", "Cu", "Cu", "Cu", "Cu", "Cu", "Cu", "Cu", "Cu", "Cu", "Cu", "Cu", "Cu", "Cu", "Cu", "Cu", "Cu", "Cu", "Cu", "Cu", "Cu", "Cu", "Cu", "Cu", "Cu", "Cu", "Cu", "Cu", "Cu", "Cu", "Cu", "Cu", "Cu", "Cu", "Cu", "Cu", "Cu", "Cu", "Cu", "Cu", "Cu", "Cu", "Cu", "Cu", "Cu", "Cu", "Cu", "Cu", "Cu", "Cu", "Cu", "Cu", "Cu", "Cu", "Cu", "Cu", "Cu", "Cu", "Cu", "Cu", "Cu", "Cu", "Cu", "Cu", "Cu", "Cu", "Cu", "Cu", "Cu"], "positions_angstrom": [[-8.04, -6.596, 5.5], [-8.04, -2.525, 5.5], [-8.04, 1.546, 5.5], [-8.819, -4.596, 5.911], [-8.819, -0.524, 5.911], [-8.819, 3.547, 5.911], [-9.694, -2.508, 5.973], [-9.694, 1.563, 5.973], [-9.694, -6.579, 5.973], [-5.363, -5.528, 6.166], [-5.363, -1.457, 6.166], [-5.363, -9.6, 6.166], [-6.279, -7.491, 6.41], [-6.279, -3.419, 6.41], [-6.279, 0.652, 6.41], [-7.074, -5.504, 6.522], [-7.074, -1.433, 6.522], [-7.074, 2.638, 6.522], [-2.782, -6.61, 6.831], [-2.782, -2.539, 6.831], [-2.782, -10.682, 6.831], [-3.68, -4.656, 7.118], [-3.68, -0.584, 7.118], [-3.68, -8.727, 7.118], [-4.489, -6.652, 7.223], [-4.489, -2.581, 7.223], [-4.489, 1.491, 7.223], [-0.12, -5.504, 7.437], [-0.12, -1.433, 7.437], [-0.12, -9.575, 7.437], [-1.039, -7.497, 7.566], [-1.039, -3.426, 7.566], [-1.039, -11.568, 7.566], [-1.864, -5.505, 7.938], [-1.864, -1.434, 7.938], [-1.864, -9.576, 7.938], [-7.213, -6.662, 8.157], [-7.213, -2.591, 8.157], [-7.213, 1.48, 8.157], [-8.068, -4.686, 8.539], [-8.068, -0.614, 8.539], [-8.068, -8.757, 8.539], [-8.97, -6.654, 8.666], [-8.97, -2.583, 8.666], [-8.97, 1.489, 8.666], [-4.57, -5.542, 8.838], [-4.57, -1.471, 8.838], [-4.57, -9.614, 8.838], [-5.438, -7.51, 9.104], [-5.438, -3.438, 9.104], [-5.438, 0.633, 9.104], [-6.306, -5.542, 9.371], [-6.306, -1.471, 9.371], [-6.306, 2.6, 9.371], [-1.915, -6.672, 9.524], [-1.915, -2.6, 9.524], [-1.915, -10.743, 9.524], [-2.782, -4.705, 9.834], [-2.785, -0.633, 9.802], [-2.773, -8.768, 9.823], [-3.658, -6.675, 10.087], [-3.653, -2.598, 10.077], [-3.652, 1.475, 10.065], [-9.015, -5.56, 10.21], [-9.008, -1.493, 10.231], [-9.005, 2.581, 10.22], [-0.152, -7.534, 10.395], [-0.158, -3.46, 10.366], [-0.154, -11.6, 10.363], [-0.984, -5.557, 10.718], [-0.986, -1.48, 10.682], [-0.99, -9.62, 10.722], [-6.31, -6.672, 10.947], [-6.325, -2.606, 10.956], [-6.33, 1.461, 10.947], [-7.178, -4.694, 11.233], [-7.19, -0.642, 11.258], [-7.151, -8.762, 11.24], [-8.06, -6.678, 11.388], [-8.087, -2.614, 11.445], [-8.065, 1.479, 11.422], [-3.72, -5.577, 11.679], [-3.706, -1.499, 11.662], [-3.708, -9.646, 11.653], [-4.552, -7.573, 11.892], [-4.536, -3.487, 11.877], [-4.565, 0.593, 11.853], [-5.441, -5.602, 12.248], [-5.427, -1.516, 12.201], [-5.442, -9.646, 12.162], [-1.097, -6.692, 12.293], [-1.139, -2.618, 12.232], [-1.096, -10.742, 12.26], [-1.913, -4.685, 12.48], [-1.895, -0.574, 12.408], [-1.913, -8.773, 12.511], [-2.823, -6.652, 12.888], [-2.838, -2.552, 12.95], [-2.848, -10.761, 12.816], [-8.172, -5.602, 12.884], [-8.18, -1.572, 13.038], [-8.133, 2.556, 13.044], [-9.076, -7.619, 12.927], [-9.109, -3.544, 13.048], [-9.129, 0.608, 12.98], [-0.125, -5.569, 13.365], [-0.139, -1.484, 13.178], [-0.112, -9.732, 13.434], [-7.594, -8.4, 14.839], [-10.465, -7.427, 14.959], [-9.681, -10.012, 15.09], [-8.993, -12.873, 15.081], [-7.44, -14.891, 14.847], [-8.23, -5.874, 14.897], [-12.601, -6.086, 14.79], [-12.26, -9.284, 14.821], [-11.588, -11.667, 14.798], [-11.28, -14.273, 14.8], [-10.681, -4.563, 14.958], [-15.078, -5.341, 14.394], [-14.257, -7.798, 14.592], [-14.42, -10.717, 14.472], [-13.626, -13.221, 14.464], [-13.201, -3.644, 14.602], [-7.315, -10.845, 14.729], [-6.446, -12.923, 13.827], [-16.113, -12.685, 13.814], [-15.505, -2.768, 14.39], [-7.256, -6.934, 16.796], [-9.842, -5.917, 16.815], [-9.267, -8.483, 16.834], [-8.728, -11.249, 16.856], [-8.233, -13.929, 16.932], [-7.859, -16.502, 16.72], [-12.291, -4.769, 16.786], [-11.916, -7.543, 16.779], [-11.296, -10.198, 16.846], [-10.773, -12.826, 16.807], [-10.252, -15.37, 16.792], [-14.719, -3.877, 16.612], [-14.234, -6.473, 16.693], [-13.795, -9.208, 16.702], [-13.262, -11.789, 16.656], [-12.816, -14.4, 16.706], [-6.805, -9.6, 16.772], [-16.127, -8.235, 16.514], [-15.653, -10.844, 16.713], [-15.232, -13.386, 16.454], [-6.931, -5.473, 18.74], [-9.376, -4.455, 18.74], [-8.887, -7.102, 18.74], [-8.398, -9.748, 18.74], [-7.909, -12.394, 18.74], [-7.42, -15.041, 18.74], [-11.82, -3.437, 18.74], [-11.331, -6.084, 18.74], [-10.842, -8.73, 18.74], [-10.354, -11.376, 18.74], [-9.865, -14.023, 18.74], [-14.265, -2.42, 18.74], [-13.776, -5.066, 18.74], [-13.287, -7.712, 18.74], [-12.798, -10.359, 18.74], [-12.309, -13.005, 18.74], [-16.221, -4.048, 18.74], [-15.732, -6.694, 18.74], [-15.243, -9.341, 18.74], [-14.754, -11.987, 18.74], [-7.909, -8.323, 20.796], [-10.354, -7.305, 20.796], [-9.865, -9.951, 20.796], [-9.376, -12.598, 20.796], [-8.887, -15.244, 20.796], [-8.398, -5.676, 20.796], [-12.798, -6.287, 20.796], [-12.309, -8.934, 20.796], [-11.82, -11.58, 20.796], [-11.331, -14.226, 20.796], [-10.842, -4.659, 20.796], [-15.243, -5.269, 20.796], [-14.754, -7.916, 20.796], [-14.265, -10.562, 20.796], [-13.776, -13.208, 20.796], [-13.287, -3.641, 20.796], [-7.42, -10.969, 20.796], [-6.931, -13.616, 20.796], [-16.221, -12.191, 20.796], [-15.732, -2.623, 20.796]]}, "run_times": ["search of a film's placings with PET-MAD (188 atoms): 261 s on 16 vCPUs (AMD EPYC).", "r²SCAN+rVV10 relaxation of a slab, 5 runs (80 to 188 atoms): 62 to 1,714 s each on 16 vCPUs (AMD EPYC)."]}